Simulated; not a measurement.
{"formula": "RbCo2Se2", "space_group": "I4/mmm", "property": "effective masses", "method": {"name": "r²SCAN without spin–orbit coupling or phonons, as the bare bands' conductivity masses, averaged over each edge's carriers at 300 K", "program": "The DFT code and BoltzTraP2 26.3.1", "known_error": "We have no test on magnets or on bands as narrow as its electrons', whose masses depend strongly on the functional, and whose real carriers often hop as small polarons."}, "notes": ["A carrier's mass is the harmonic mean over directions.", "The distance to the next band is the least at one k-point, among the states within 0.1 eV of the edge.", "The masses are averaged over magnetic domains.", "The moments are held in their order, which a real crystal may have lost at 300 K. Another order, even of nearly the same energy, can halve or double a heavy mass.", "The magnetic cell is 4 times as large as the crystal's primitive cell. That folds the bands, so the next band can be the same one, brought from another wavevector.", "The remaining notes are on the crystal's structure and ground state.", "r²SCAN's large moments can open a gap in a chalcogenide or pnictide of Fe, Co or Ni that is really a metal, as FeSe is, though a real gap may also be over twice as wide.", "r²SCAN can choose the wrong magnetic order, or give one to a crystal that really has none.", "r²SCAN puts the magnetic metals Cr, Fe and Co too low in energy beside many of their compounds, so this crystal's energy above the hull may be too high."], "caution": "Some of these results are doubtful; see the notes after them.", "values": {"electron_mass_mₑ": 6.8, "electron_masses_by_direction_mₑ": {"in the ab plane": 5.3, "along c": 15}, "electron_density_of_states_mass_mₑ": 8.2, "effective_density_of_conduction_states_at_300_K_per_cm3": 5.9e+20, "distance_to_the_next_conduction_band_of_its_spin_eV": 0.0, "hole_mass_mₑ": 0.9, "hole_masses_by_direction_mₑ": {"in the ab plane": 1.3, "along c": 0.55}, "hole_density_of_states_mass_mₑ": 1.3, "effective_density_of_valence_states_at_300_K_per_cm3": 3.7e+19, "distance_to_the_next_valence_band_of_its_spin_eV": 0.29}, "structure": {"cell": {"a": 3.851, "c": 14.806}, "sites": [["Rb", "2a", 0, 0, 0], ["Co", "4d", 0, 0.5, 0.25], ["Se", "4e", 0, 0, 0.3517]], "relaxed_in": "r²SCAN", "starting_structure": "a calculated one from the Materials Project"}, "ground_state": {"method": "r²SCAN", "program": "dft", "energy_above_hull_meV_per_atom": 55, "magnetic_order": "antiferromagnetic"}, "notes_on_the_results": {"notes": ["The gap of these bands, 0.29 eV, is well under HSE06's, 1.07, but HSE06 can overstate the gaps of such compounds, so either may be the nearer.", "The real crystal may be a metal, without these band edges.", "The remaining notes are on the crystal's structure and ground state.", "In its magnetic order, a distortion strains the crystal by up to 0.4% and shifts atoms by up to 0.09 Å, which is averaged out in the structure that is given."]}, "run_times": {"this_property": ["r²SCAN single point with band energies, 6 runs (20 atoms, 288 k-points, spin-polarised): from 40 s (bands at 14 k-points) to 2.0 min (bands at 320 k-points) on 16 vCPUs (AMD EPYC), summing to 8.4 min.", "BoltzTraP2, band interpolation and Boltzmann transport (20 atoms, 14 bands, 423 irreducible k-points): 14 s on 4 vCPUs (AMD EPYC).", "Together these used 2.3 vCPU-hours."]}}